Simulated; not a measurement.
{"formula": "Ag2GeTe2S", "space_group": "Cmc2_1", "property": "Seebeck coefficient against doping and temperature", "of": {"carriers": "electrons"}, "method": {"name": "Boltzmann equation at a constant relaxation time, on r²SCAN's bands with spin–orbit coupling and without rVV10", "program": "The DFT code and BoltzTraP2 26.3.1", "known_error": "In our tests on 18 doped crystals with gaps under 1 eV in r²SCAN, it missed 76 measured coefficients by 24 μV/K in the median, and nine in ten by under 100."}, "notes": ["The undoped values hang on the gap, and the coefficient above all on the assumption that electrons and holes have the same relaxation time.", "Each mass is that of one parabolic band with as many electrons and the same conductivity or Seebeck coefficient. Those are of the electrons alone, and count the undoped crystal's own among them.", "The values without an axis are for grains of all orientations side by side.", "While one sign of carrier conducts, the coefficient depends on how the relaxation time changes with energy, and not on its length. The second set of values has scattering in proportion to the density of states, which in doped crystals missed measurements by more, nearly always falling short, and sometimes had the wrong sign.", "Doping only moves the Fermi level in the static crystal's bands, which is crude at 10²¹ per cm³. Phonon drag and polarons are left out, and whether the crystal can be so doped or so heated isn't calculated.", "The remaining notes are on the crystal's structure and ground state.", "r²SCAN+rVV10 puts Cu's and Ag's filled d levels too high, so such a compound's gap is typically 0.6 to 1.1 eV too narrow, and can close."], "caution": "Some of these results are doubtful; see the notes after them.", "values": {"net_doping_per_cm3": [1e+18, 1e+19, 1e+20, 1e+21], "seebeck_coefficient_microvolt_per_K": {"300 K": [-226, -88, -89, -49], "600 K": [-159, -204, -157, -79], "900 K": [-61, -106, -197, -99]}, "seebeck_coefficient_with_scattering_by_density_of_states_microvolt_per_K": {"300 K": [-178, -29, 89, -3], "600 K": [-174, -104, 23, 73], "900 K": [-135, -123, -37, 78]}, "seebeck_coefficient_by_axis_microvolt_per_K": {"a": {"300 K": [-229, -92, -104, -36], "600 K": [-30, -184, -165, -70], "900 K": [66, 11, -180, -94]}, "b": {"300 K": [-232, -90, -115, -47], "600 K": [-191, -226, -180, -73], "900 K": [-97, -140, -214, -90]}, "c": {"300 K": [-223, -86, -70, -57], "600 K": [-206, -200, -141, -89], "900 K": [-124, -156, -195, -108]}}, "conductivity_over_relaxation_time_1e18_per_ohm_m_s": {"300 K": [0.21, 1.6, 6.2, 24], "600 K": [0.49, 1.0, 4.7, 21], "900 K": [1.5, 1.6, 3.6, 19]}, "conductivity_over_relaxation_time_by_axis_1e18_per_ohm_m_s": {"a": {"300 K": [0.11, 0.95, 4.0, 16], "600 K": [0.36, 0.63, 3.0, 14], "900 K": [1.3, 1.3, 2.4, 12]}, "b": {"300 K": [0.14, 1.2, 5.1, 25], "600 K": [0.35, 0.77, 4.0, 21], "900 K": [1.1, 1.2, 3.2, 18]}, "c": {"300 K": [0.36, 2.8, 9.4, 30], "600 K": [0.75, 1.6, 7.1, 29], "900 K": [1.9, 2.1, 5.4, 26]}}, "undoped_seebeck_coefficient_microvolt_per_K": {"300 K": -279, "600 K": -137, "900 K": -56}, "undoped_seebeck_coefficient_with_scattering_by_density_of_states_microvolt_per_K": {"300 K": -356, "600 K": -184, "900 K": -136}, "undoped_seebeck_coefficient_by_axis_microvolt_per_K": {"a": {"300 K": -81, "600 K": 11, "900 K": 72}, "b": {"300 K": -324, "600 K": -171, "900 K": -91}, "c": {"300 K": -344, "600 K": -197, "900 K": -120}}, "undoped_conductivity_over_relaxation_time_1e18_per_ohm_m_s": {"300 K": 0.028, "600 K": 0.45, "900 K": 1.4}, "undoped_conductivity_over_relaxation_time_by_axis_1e18_per_ohm_m_s": {"a": {"300 K": 0.019, "600 K": 0.35, "900 K": 1.3}, "b": {"300 K": 0.018, "600 K": 0.32, "900 K": 1.1}, "c": {"300 K": 0.046, "600 K": 0.68, "900 K": 1.9}}, "undoped_carriers_of_each_sign_per_cm3": {"300 K": 1.2e+17, "600 K": 3.5e+18, "900 K": 2.2e+19}, "fermi_level_above_the_conduction_band_bottom_eV": {"300 K": [0.0, 0.11, 0.24, 0.37], "600 K": [-0.02, 0.04, 0.18, 0.36], "900 K": [-0.02, -0.01, 0.11, 0.33]}, "conductivity_mass_in_electron_masses": {"300 K": [0.14, 0.17, 0.46, 1.2], "600 K": [0.27, 0.31, 0.6, 1.3], "900 K": [0.64, 0.66, 0.83, 1.5]}, "seebeck_mass_in_electron_masses": {"300 K": [0.12, 0.14, 0.68, 1.6], "600 K": [0.25, 0.29, 0.71, 1.4], "900 K": [0.61, 0.62, 0.82, 1.2]}, "highest_power_factor_over_relaxation_time_1e10_W_per_m_K2_s": {"300 K": 8.1, "600 K": 17, "900 K": 22}, "doping_at_that_power_factor_per_cm3": {"300 K": 4e+20, "600 K": 4e+20, "900 K": 5e+20}, "seebeck_coefficient_at_that_power_factor_microvolt_per_K": {"300 K": -79, "600 K": -117, "900 K": -141}, "with_a_coefficient_of_at_least_100_microvolt_per_K": {"highest_power_factor_over_relaxation_time_1e10_W_per_m_K2_s": {"300 K": 1.3}, "doping_at_that_power_factor_per_cm3": {"300 K": 4e+18}, "seebeck_coefficient_at_that_power_factor_microvolt_per_K": {"300 K": -129}}, "gap_of_these_bands_eV": 0.22}, "structure": {"cell": {"a": 13.102, "b": 7.352, "c": 6.824}, "sites": [["Ag", "8b", 0.1386, 0.1679, 0], ["Ge", "4a", 0, 0.355, 0.4977], ["Te", "8b", 0.1633, 0.1932, 0.3988], ["S", "4a", 0, 0.3616, 0.8517]], "relaxed_in": "r²SCAN+rVV10", "starting_structure": "a calculated one from the Alexandria database"}, "ground_state": {"method": "r²SCAN+rVV10", "program": "dft", "energy_above_hull_meV_per_atom": 59, "magnetic_order": "none"}, "notes_on_the_results": {"notes": ["The undoped crystal's own electrons and holes change the coefficient by 10 μV/K or more up to 10¹⁹ per cm³ at 600 K and up to 10²⁰ at 900 K, and the second set's often at heavier doping and lower temperature too. Those values hang on the gap, and on giving electrons and holes the same relaxation time. r²SCAN usually makes a gap too narrow. HSE06 gives these bands a gap of 0.62 eV.", "The bands have a gap of 0.22 eV, against a gap of 0.25 eV without spin–orbit coupling.", "Within 0.3 eV of their bottom, the conduction bands have minima at Γ (one valley), at a point near k = (0, 0.63, 0.17) (4 valleys, in one spin–orbit branch, 0.23 eV higher) and at a point near k = (0, 0.63, 0.18) (4 valleys, in one spin–orbit branch, 0.26 eV higher). Here k is in the reciprocal axes of the conventional cell. Valleys with a barrier of under 15 meV between them count as one. Where the coupling parts the spins, a valley that is named for a point may lie beside it. Where two bands cross, the interpolation can make the crossing look like a valley.", "The sums count the calculated bands' states within 1.2 eV of the band edges, with BoltzTraP2's limit on the Fermi function's argument (fd._FD_XMAX) set to 60. For the second set, our script finds the mean squared velocity at each energy in bins of 0.005 meV, on up to eight randomly shifted k-meshes.", "BoltzTraP2 interpolated the bands from 212 k-points that symmetry leaves distinct, and misses further points near the edges by about 2 meV. As a check, the sums were repeated with those further points in the interpolation, and on a coarser mesh of the interpolated bands, each time with other random shifts. That changes the given tables of Seebeck coefficients and conductivities by 5% or less, with a coefficient's size taken as at least 86 μV/K and at most 500.", "The highest power factor is sought among the dopings of 10¹⁷ to 10²¹ per cm³ that give the coefficient the carriers' own sign, and leave the Fermi level within 0.5 eV of the gap. At 300 K its coefficient is under 100 μV/K in size, so the carriers' own conduction of heat would leave a poor thermoelectric."]}, "run_times": {"this_property": ["r²SCAN single point, 2 runs (12 atoms): 17 s (36 k-points) and 28 s (120 k-points) on 4 vCPUs (AMD EPYC).", "r²SCAN single point with band energies, 2 runs (12 atoms, 72 k-points): 29 s (bands at 22 k-points) and 3.0 min (bands at 86 k-points) on 4 vCPUs (AMD EPYC).", "r²SCAN+SOC single point with band energies, 4 runs (12 atoms, 72 k-points): from 32 s (bands at 30 k-points) to 95 s (bands at 124 k-points) on 16 vCPUs (AMD EPYC), summing to 3.6 min.", "BoltzTraP2, band interpolation and Boltzmann transport, 3 runs (12 atoms, 14 bands): from 26 s (248 irreducible k-points) to 52 s (212 irreducible k-points) on 4 vCPUs (Intel Xeon), summing to 1.8 min.", "BoltzTraP2, band interpolation and search for valleys (12 atoms, 14 bands, 212 irreducible k-points): 5 s on 4 vCPUs (AMD EPYC).", "Together these used 83 vCPU-minutes."]}}